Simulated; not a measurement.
{"series": "SiF2CH3*, on the clean faces of conductors", "what_changes": "the face", "about": "These values are gathered from the members' own records, and the series may have further members that aren't given here. A pair of members is compared in the methods that have both. The methods disagree on it if two put it in opposite orders, each by more than any stated margin, and it's otherwise too close to tell if one is within that margin. Signs are counted likewise. A percentage is null where the mean size is within the margin. Agreement between methods doesn't show that they're right.", "quantities": [{"quantity": "the energy of CH4(g) + SiH4(g) + 2 HF(g) → SiF2CH3* + 3.5 H2(g), in eV", "methods_and_checks": ["Plane-wave PAW DFT. rev-vdW-DF2 made the structures and vibrations, from starts that learned potentials proposed, and r²SCAN+rVV10, optB88-vdW and RPBE are single points on those structures. optB88-vdW is close kin to rev-vdW-DF2, so their agreement shows little, and RPBE has no dispersion, so it binds large fragments too weakly. A star marks what is adsorbed. Each fragment is alone in its cell on a clean face, where a film that grows is crowded and rough. Energies are electronic, with no zero-point energy unless they say so. Against 9 binding energies of H, O and small molecules on Ru, Rh and Ir, derived from measurements, the mean absolute error was 0.33 eV (29% of the mean size) in rev-vdW-DF2, 0.49 (43%) in r²SCAN+rVV10, 0.33 (29%) in optB88-vdW and 0.29 (25%) in RPBE. In rev-vdW-DF2, all of them were too strong. RPBE's error is mostly that of NH₃ and two alkanes, which it binds too weakly or not at all. In rev-vdW-DF2, 7 differences between them of over 0.2 eV (0.61 on average) were 25% off, and 100% had the right sign. So rev-vdW-DF2 missed our pass mark (0.2 eV and 25%, with differences under 50% off and 85% right in sign). Trends between faces are barely tested. No measured case had a halogen, a precursor or a large ligand, or was on Mo or a compound."], "members": [{"member": "C49-TiSi₂(021)", "rev-vdW-DF2": -3.08, "r²SCAN+rVV10": -3.32, "optB88-vdW": -3.22, "RPBE": -2.15}, {"member": "C54-TiSi₂(111)", "rev-vdW-DF2": -2.8, "r²SCAN+rVV10": -2.93, "optB88-vdW": -2.92, "RPBE": -1.84}, {"member": "C54-TiSi₂(131)", "rev-vdW-DF2": -3.69, "r²SCAN+rVV10": -3.96, "optB88-vdW": -3.77, "RPBE": -2.56}, {"member": "CoSi(100)", "rev-vdW-DF2": -3.35, "r²SCAN+rVV10": -3.58, "optB88-vdW": -3.51, "RPBE": -2.43}, {"member": "CoSi₂(110)", "rev-vdW-DF2": -3.13, "r²SCAN+rVV10": -3.42, "optB88-vdW": -3.25, "RPBE": -2.2}, {"member": "CoSi₂(111)", "rev-vdW-DF2": -3.2, "r²SCAN+rVV10": -3.49, "optB88-vdW": -3.29, "RPBE": -2.24}, {"member": "CsCl-type RuSi(110)", "rev-vdW-DF2": -3.34, "r²SCAN+rVV10": -3.58, "optB88-vdW": -3.46, "RPBE": -2.37}, {"member": "Ir(111)", "rev-vdW-DF2": -3.72, "r²SCAN+rVV10": -4.11, "optB88-vdW": -3.88, "RPBE": -2.7}, {"member": "IrSi(011)", "note": "In DFT 1 of its 5 starts didn't stay whole, and the lowest of those became SiFCH3* + F*, so this minimum may be a high and short-lived one, whose energy is no guide to how strongly the face binds it.", "rev-vdW-DF2": -3.62, "r²SCAN+rVV10": -4.03, "optB88-vdW": -3.68, "RPBE": -2.52}, {"member": "MnP-type RhSi(011)", "rev-vdW-DF2": -3.3, "r²SCAN+rVV10": -3.58, "optB88-vdW": -3.39, "RPBE": -2.18}, {"member": "Mo(110)", "rev-vdW-DF2": -3.58, "r²SCAN+rVV10": -3.91, "optB88-vdW": -3.7, "RPBE": -2.53}, {"member": "Mo₃Si(110)", "rev-vdW-DF2": -3.03, "r²SCAN+rVV10": -3.15, "optB88-vdW": -3.18, "RPBE": -2.11}, {"member": "Mo₅Si₃(110)", "rev-vdW-DF2": -3.18, "r²SCAN+rVV10": -3.39, "optB88-vdW": -3.32, "RPBE": -2.09}, {"member": "NbSi₂(10-12)", "rev-vdW-DF2": -2.96, "r²SCAN+rVV10": -3.18, "optB88-vdW": -3.11, "RPBE": -2.06}, {"member": "NiSi(010)", "rev-vdW-DF2": -3.12, "r²SCAN+rVV10": -3.43, "optB88-vdW": -3.28, "RPBE": -2.23}, {"member": "NiSi(111)", "rev-vdW-DF2": -3.27, "r²SCAN+rVV10": -3.51, "optB88-vdW": -3.43, "RPBE": -2.43}, {"member": "NiSi₂(111)", "rev-vdW-DF2": -3.01, "r²SCAN+rVV10": -3.26, "optB88-vdW": -3.18, "RPBE": -2.18}, {"member": "Pt(111)", "rev-vdW-DF2": -3.83, "r²SCAN+rVV10": -4.22, "optB88-vdW": -3.99, "RPBE": -2.79}, {"member": "PtSi(011)", "rev-vdW-DF2": -3.3, "r²SCAN+rVV10": -3.6, "optB88-vdW": -3.45, "RPBE": -2.49}, {"member": "Ru(0001)", "rev-vdW-DF2": -3.52, "r²SCAN+rVV10": -3.92, "optB88-vdW": -3.63, "RPBE": -2.41}, {"member": "TaSi₂(10-12)", "rev-vdW-DF2": -2.93, "r²SCAN+rVV10": -3.16, "optB88-vdW": -3.09, "RPBE": -2.06}, {"member": "Ti₅Si₃(0001)", "note": "It has no spin in r²SCAN+rVV10, which would make the slab a stronger magnet. Its energy includes rev-vdW-DF2's change with spin less the clean slab's, of -0.01 eV. It had the program's warning on its electronic state: unconfirmed state.", "rev-vdW-DF2": -4.15, "r²SCAN+rVV10": -4.42, "optB88-vdW": -4.24, "RPBE": -2.95}, {"member": "ZrSi₂(021)", "rev-vdW-DF2": -3.35, "r²SCAN+rVV10": -3.61, "optB88-vdW": -3.49, "RPBE": -2.36}, {"member": "hexagonal MoSi₂(10-11)", "note": "In DFT 3 of its 5 starts didn't stay whole, and the lowest of those became SiFCH3* + F*, so this minimum may be a high and short-lived one, whose energy is no guide to how strongly the face binds it.", "rev-vdW-DF2": -2.87, "r²SCAN+rVV10": -3.09, "optB88-vdW": -3.0, "RPBE": -2.05}, {"member": "tetragonal MoSi₂(110)", "rev-vdW-DF2": -3.27, "r²SCAN+rVV10": -3.41, "optB88-vdW": -3.41, "RPBE": -2.35}, {"member": "tetragonal MoSi₂(112)", "rev-vdW-DF2": -3.19, "r²SCAN+rVV10": -3.4, "optB88-vdW": -3.35, "RPBE": -2.46}, {"member": "tetragonal WSi₂(112)", "rev-vdW-DF2": -3.23, "r²SCAN+rVV10": -3.45, "optB88-vdW": -3.39, "RPBE": -2.5}, {"member": "δ-Ni₂Si(100)", "rev-vdW-DF2": -3.35, "r²SCAN+rVV10": -3.7, "optB88-vdW": -3.4, "RPBE": -2.34}], "agreement": {"margin": 0.05, "all methods but RPBE": {"on_each_member's_sign": {"agree": 28, "disagree": 0}, "on_each_pair's_order": {"agree": 311, "disagree": 6, "too_close_to_tell": 61}}, "all methods": {"on_each_member's_sign": {"agree": 28, "disagree": 0}, "on_each_pair's_order": {"agree": 273, "disagree": 31, "too_close_to_tell": 74}}, "r²SCAN+rVV10 against rev-vdW-DF2": {"on_each_member's_sign": {"agree": 28, "disagree": 0}, "on_each_pair's_order": {"agree": 323, "disagree": 2, "too_close_to_tell": 53}, "mean_difference": -0.266, "mean_absolute_difference_as_percent_of_the_mean_size": 8.1, "mean_absolute_difference_in_changes_between_members_as_percent_of_their_mean_size": 25.2}, "optB88-vdW against rev-vdW-DF2": {"on_each_member's_sign": {"agree": 28, "disagree": 0}, "on_each_pair's_order": {"agree": 327, "disagree": 0, "too_close_to_tell": 51}, "mean_difference": -0.13, "mean_absolute_difference_as_percent_of_the_mean_size": 3.9, "mean_absolute_difference_in_changes_between_members_as_percent_of_their_mean_size": 10.6}, "RPBE against rev-vdW-DF2": {"on_each_member's_sign": {"agree": 28, "disagree": 0}, "on_each_pair's_order": {"agree": 285, "disagree": 19, "too_close_to_tell": 74}, "mean_difference": 0.957, "mean_absolute_difference_as_percent_of_the_mean_size": 29.0, "mean_absolute_difference_in_changes_between_members_as_percent_of_their_mean_size": 40.7}}}]}